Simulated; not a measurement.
{"formula": "RbSnO(AsO4)", "space_group": "Pna2_1", "property": "band gap", "method": {"name": "HSE06, without phonons or spin–orbit coupling, but for the values that name the coupling", "program": "dft", "known_error": "In our tests on crystals other than halides to which it gave 4 to 6 eV, HSE06 missed 14 measured band gaps by 0.4 eV on average, nearly always too narrow, and 28 edges of absorption by as much, either way."}, "notes": ["The change that spin–orbit coupling makes to the gap is from HSE06 made self-consistent with it."], "structure": {"cell": {"a": 13.639, "b": 6.812, "c": 10.98}, "sites": [["Rb", "4a", 0.1116, 0.1889, 0], ["Rb", "4a", 0.122, 0.7788, 0.2544], ["Sn", "4a", 0.1257, 0.4996, 0.5629], ["Sn", "4a", 0.2492, 0.7541, 0.8122], ["As", "4a", 0.0019, 0.6674, 0.8142], ["As", "4a", 0.1764, 0.0029, 0.5609], ["O", "4a", 0.0114, 0.4887, 0.4329], ["O", "4a", 0.0127, 0.5241, 0.6885], ["O", "4a", 0.0974, 0.1897, 0.2908], ["O", "4a", 0.0987, 0.8169, 0.8367], ["O", "4a", 0.103, 0.1964, 0.5895], ["O", "4a", 0.1034, 0.8079, 0.5325], ["O", "4a", 0.222, 0.4689, 0.4284], ["O", "4a", 0.2293, 0.5475, 0.6863], ["O", "4a", 0.2444, 0.467, 0.1768], ["O", "4a", 0.248, 0.5307, 0.9399]], "relaxed_in": "r²SCAN", "starting_structure": "a calculated one from the Materials Project"}, "values": {"band_gap_eV": 4.21, "gap_type": "direct", "valence_top_at": "Γ", "conduction_bottom_at": "Γ", "least_direct_gap_eV": 4.21, "band_gap_with_spin_orbit_eV": 4.21, "least_direct_gap_with_spin_orbit_eV": 4.21}, "ground_state": {"method": "r²SCAN", "program": "dft", "energy_above_hull_meV_per_atom": 0, "band_gap_eV": 3.09, "band_gap_with_spin_orbit_eV": 3.1, "magnetic_order": "none"}, "run_times": {"this_property": ["HSE06 single point with band energies (64 atoms, 4 k-points, bands at 6 k-points): 50 s on 32 vCPUs (AMD EPYC).", "HSE06 single point (64 atoms, 4 k-points): 28 s on 32 vCPUs (AMD EPYC).", "HSE06+SOC single point (64 atoms, 4 k-points): 3.6 min on 32 vCPUs (AMD EPYC).", "Together these used 2.6 vCPU-hours."]}}